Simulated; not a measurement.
{"formula": "LiAc2FeO6", "space_group": "Fm-3m", "property": "orbital make-up of the electronic states", "method": {"name": "r²SCAN+U (U = 2.5 eV on Fe), with Löwdin's projections of the states", "program": "our DFT code", "known_error": "In our tests on eleven compounds of Cr to Ni, VASP's U, which acts on other orbitals than our DFT code's, gave the d states 1 to 9 points more of the valence edge, in one made the lowest empty state another band's, and moved the d states' centre up by up to 0.4 eV and the anion's p down by up to 0.6 in the five where those were compared, while another choice of orbitals often changes a share by 10 to 60% of itself."}, "notes": ["Our DFT code projects the states on free atoms' orbitals, made orthogonal by Löwdin's method, and our own script averages over energy, so counts and shares are approximate.", "A shell's centre is the mean energy of the middle 80% of its filled states, over all its element's atoms, and its marks are the means around their 10% and 90% points. Its count includes its share of the bonds, so a formally empty shell has one too.", "What a shell has below the lowest energy that is counted, as in the 2s bands of N, O and F, is left out, so its count can be short.", "Energies are from the valence-band top, and states are counted down to −12 eV. A shell may have gaps between its marks, so its centre is a mean and needn't be a level. Weight in a distant band can pull a mark far out, and the centre too.", "The U lowers the filled states of the shell that it acts on and raises the empty ones, so these figures depend on its size.", "The shares of the highest filled and the lowest empty state are means over any states that are degenerate with them. Those within 0.3 eV can differ, since a flatter band nearby can outweigh that state.", "The rest of the states lies in shells that aren't named, such as most elements' outer s, or in no orbital, as between the atoms. Most metals' empty p shells aren't projected on, so their neighbours' counts and shares take in part of that weight.", "The d shell of Ac is wide enough to take in part of the neighbours' states, so its weight in the filled states can be too high.", "The f shell of Ac is empty in the free atom, so its count is mixed in from other states, and its weight in the filled states depends much on the projection.", "The values leave out spin–orbit coupling.", "The remaining notes are on the crystal's structure and ground state.", "In our tests on oxides, the gap in r²SCAN with a U missed measured ones by 0.5 eV on average, and was about as often too wide as too narrow.", "r²SCAN+U can choose the wrong magnetic order, or give one to a crystal that really has none."], "values": {"filled_shells": {"Fe 3d": {"electrons_per_atom": 5.6, "centre_eV": -5.31, "lower_mark_eV": -6.5, "upper_mark_eV": -2.3}, "Ac 6d": {"electrons_per_atom": 1.0, "centre_eV": -2.43, "lower_mark_eV": -4.4, "upper_mark_eV": -0.9}, "Ac 5f": {"electrons_per_atom": 0.4, "centre_eV": -2.07, "lower_mark_eV": -4.5, "upper_mark_eV": -0.5}, "O 2p": {"electrons_per_atom": 4.8, "centre_eV": -1.94, "lower_mark_eV": -4.3, "upper_mark_eV": -0.4}}, "shares_within_0.3_eV_of_the_valence_band_top_percent": {"O 2p": 95, "Ac 5f": 1, "Ac 6d": 1, "the rest": 2}, "shares_within_0.3_eV_of_the_conduction_band_bottom_percent": {"O 2p": 55, "Fe 3d": 35, "Ac 6d": 2, "Ac 5f": 1, "the rest": 7}, "shares_of_the_highest_filled_state_percent": {"O 2p": 96, "Ac 5f": 1, "the rest": 3}, "shares_of_the_lowest_empty_state_percent": {"O 2p": 50, "Fe 3d": 37, "Ac 5f": 2, "Ac 6d": 2, "the rest": 9}}, "structure": {"cell": {"a": 7.797}, "sites": [["Li", "4a", 0, 0, 0], ["Fe", "4b", 0.5, 0.5, 0.5], ["Ac", "8c", 0.25, 0.25, 0.25], ["O", "24e", 0.2621, 0, 0]], "relaxed_in": "r²SCAN+U (U = 2.5 eV on Fe)", "starting_structure": "a calculated one from the Alexandria database"}, "ground_state": {"method": "r²SCAN+U", "program": "our DFT code", "energy_above_hull_meV_per_atom": 0, "magnetic_order": "antiferromagnetic"}, "notes_on_the_results": {"notes": ["The remaining notes are on the crystal's structure and ground state.", "The crystal's relaxation began in space group C2/m with 10 atoms in the primitive cell, and ended within 0.03 Å of the higher symmetry of space group Fm-3m."]}, "run_times": {"this_property": ["Our DFT code, r²SCAN+U single point with density of states (20 atoms, 100 k-points, 700-point k-mesh for the density of states, spin-polarised): 2.9 min on 16 vCPUs (Intel Xeon)."]}}